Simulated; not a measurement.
{"material": "amorphous SiO₂/largely crystalline HfO₂ with an oxide layer of 75% Gd and 25% Sr", "family": "dipole layers between amorphous silica and largely crystalline hafnia", "design": {"dopant": "Sr", "codopant": "Gd", "share": 75}, "added_cations_1e14_per_cm2": {"Gd": 5.44, "Sr": 1.81}, "method": "Learned potentials made this structure. NEP89 quenched the two films, and PET-MAD relaxed them, and then, with every mass set to 25 u, melted the middle of the stack at 5000 K, held it at 3200 K for 4.5 ps, cooled it to 1400 K in 9 ps and then to 100 K, and relaxed it. r²SCAN in VASP at 420 eV (PAW, Γ point, dipole correction) then relaxed it for up to 12 steps, towards 0.12 eV/Å. Atoms tagged 0 stayed where the potentials put them, and those tagged 2 moved as one body. A threshold shift is the vacuum step of a blank, which is the same stack with a layer of HfO₂, less this stack's. The learned potential is poor for open 4f shells, so it melted Y in place of Gd, and only the DFT relaxation tells the two apart. There Gd is trivalent, with its 4f electrons held in the core, so their levels are left out of the gap. Our DFT code has no PAW file of Eu, Gd or Yb with 4f in the core, so VASP calculated these cells. The undoped ones are our DFT code's.", "check_against_measurements": "This method missed its check: for six elements, differences between mean shifts were 0.32 V off, where 0.25 was allowed and predicting no change gives 0.44. That supports a large change's direction, and not its size. The other quantities are unchecked. Measured with Gd alone, in other stacks: about −0.35 V from a cap of unknown dose, though +0.11 V without the gate's silicon overlayer (Caraveo-Frescas et al., Applied Physics Letters, 2012). Measured with Sr alone, in other stacks: the most negative of five caps of unknown dose (Kirsch et al., Applied Physics Letters, 2008), whose shifts were 0.25 to 0.6 V in size (Sivasubramani et al., VLSI Symposium 2007).", "limits": "There is no silicon channel, gate metal or fixed charge, and the layer was put at the interface by hand. The potentials have no explicit long-range electrostatics. PET-MAD's energies favour large dipoles more than r²SCAN's do, so it probably exaggerates differences between layers. The slab's free faces can set its gap. The melt's height is fixed by an assumed volume for each oxide, which the added thickness mostly repeats.", "note": "This is one small glass. Its step scatters from glass to glass by 0.6 to 1.2 V, depending on the layer, so only the mean of many is a prediction. A state's shares are of its weight inside VASP's PAW spheres, and another division would give other shares.", "zero_of_the_shifts": "The blank only adds HfO₂ to HfO₂, which should shift nothing, yet its vacuum step lies 0.26 ± 0.05 V from that of the stack with no layer, for an unknown cause. So the zero of these shifts is unsure by about that much, and those from the blank were mostly more negative than the measured ones.", "threshold_shift_of_all_cells_V": {"mean": -0.618, "standard_error": 0.074, "cells": 128, "mean_from_the_stack_with_no_layer": -0.353}, "r2SCAN": {"vacuum_step_hafnia_less_silica_eV": -2.588, "slab_gap_eV": 3.124, "highest_filled_state_shares": {"Si": 0.01, "O": 0.96, "Hf": 0.02, "Gd": 0.02, "Sr": 0.0}, "lowest_empty_state_shares": {"Si": 0.0, "O": 0.15, "Hf": 0.85, "Gd": 0.0, "Sr": 0.0}, "threshold_shift_V": 0.446, "largest_force_left_eV_per_angstrom": 0.085, "dopants": {"Gd": {"effective_coordination_number": 4.54, "oxygen_bond_angstrom": 2.24, "share_of_its_oxygens_on_Si": 0.57, "share_of_its_oxygens_on_Hf": 0.43}, "Sr": {"effective_coordination_number": 5.84, "oxygen_bond_angstrom": 2.579, "share_of_its_oxygens_on_Si": 0.69, "share_of_its_oxygens_on_Hf": 0.38}}, "Si_O_Si_bridges": 38, "oxygens_on_one_Si": 20, "O_O_bonds": 0}, "structure_from_the_learned_potentials": {"cell_angstrom": [10.5, 10.5, 29.0], "elements": "Si Si O O O Si O Si Si O O Si O O Si O O O O O O Si O O Si Si Si Si O O O Si O O O O Si O Si O O O O O Si O O O Si O O Si O Si O O Si O O O Si O Si O O O O O Si O Si O Hf O Hf O O O O O O O O O Hf Hf Hf Hf O O O O O O O Hf Hf Hf O O O O O Hf Hf O O O O Hf O Hf O O O Hf O Hf Hf O Hf O O Hf O O O O Hf Hf Hf O Hf O O O O O Hf O Hf O O O Gd O Sr O O O O Sr O O O Gd Gd Gd Gd O Gd O O", "tags": "1101001110111000010010110100001001100010000000110111110001011111001110111111111111212121212221121122212222212222121221221212122121211121211112221111111111111111111", "positions_angstrom": [[10.497, 6.029, 17.099], [5.666, 7.48, 9.343], [6.332, 1.3, 5.032], [3.014, 3.247, 13.478], [5.314, 8.679, 8.239], [4.929, 1.329, 5.886], [4.597, 1.92, 11.758], [8.013, 3.767, 10.401], [4.243, 4.701, 16.665], [9.841, 3.925, 6.759], [5.485, 3.978, 13.333], [6.068, 0.469, 14.25], [7.739, 2.177, 10.703], [1.359, 10.039, 5.278], [8.41, 9.022, 7.226], [3.289, 8.158, 5.459], [5.456, 6.79, 6.255], [9.332, 4.366, 11.099], [3.045, 9.826, 7.472], [9.927, 9.384, 6.797], [4.39, 6.583, 9.845], [8.284, 3.799, 7.221], [2.824, 2.184, 9.855], [4.783, 1.615, 14.371], [10.483, 0.13, 5.924], [3.957, 7.66, 16.076], [7.74, 1.018, 5.806], [6.879, 6.454, 6.95], [4.402, 2.863, 5.966], [0.426, 1.409, 6.794], [2.815, 3.926, 16.483], [3.821, 6.833, 6.238], [3.861, 0.31, 5.195], [5.643, 3.993, 16.368], [0.844, 6.227, 15.791], [8.003, 7.577, 6.621], [0.567, 2.962, 7.185], [3.082, 6.84, 7.716], [1.636, 3.315, 9.994], [7.867, 2.301, 6.793], [8.279, 9.181, 8.818], [9.19, 0.723, 5.053], [6.716, 6.516, 8.569], [3.444, 5.372, 5.611], [4.472, 10.071, 8.245], [1.948, 3.514, 6.611], [6.976, 1.034, 13.056], [4.268, 0.04, 9.782], [2.856, 9.693, 5.841], [7.279, 5.993, 13.433], [6.817, 4.589, 11.174], [3.341, 5.717, 8.921], [6.527, 8.119, 10.553], [6.916, 4.528, 12.827], [8.104, 3.951, 8.812], [0.556, 2.949, 8.803], [3.469, 4.04, 6.561], [2.502, 0.027, 16.618], [7.447, 10.14, 6.588], [6.722, 0.617, 15.713], [4.464, 2.743, 13.159], [2.648, 0.169, 11.857], [8.028, 1.077, 11.854], [0.1, 7.443, 17.948], [3.98, 4.497, 8.066], [5.157, 0.792, 7.419], [2.189, 4.913, 9.769], [9.254, 7.84, 10.793], [3.531, 1.073, 10.828], [7.414, 4.981, 6.525], [8.029, 8.745, 10.342], [8.112, 10.102, 11.205], [7.476, 6.533, 19.836], [1.041, 10.337, 14.32], [7.785, 1.346, 19.846], [0.35, 2.802, 14.755], [7.88, 7.801, 18.112], [8.126, 3.578, 13.326], [5.857, 6.637, 18.34], [5.263, 9.656, 13.882], [9.388, 0.107, 20.042], [9.669, 9.722, 16.496], [2.388, 9.616, 23.96], [5.829, 8.067, 20.269], [2.385, 2.932, 22.434], [2.404, 3.806, 18.629], [5.885, 8.181, 22.44], [9.294, 9.223, 18.427], [4.136, 6.777, 21.954], [2.438, 0.132, 20.081], [9.387, 9.612, 23.964], [7.635, 9.299, 22.147], [2.385, 1.556, 23.906], [4.029, 5.004, 18.253], [0.678, 10.149, 18.462], [4.138, 0.266, 23.531], [2.594, 9.514, 18.328], [10.078, 3.233, 12.806], [2.386, 6.806, 23.909], [0.636, 9.299, 22.144], [0.639, 6.778, 21.953], [5.96, 5.297, 20.449], [0.636, 4.049, 22.141], [5.886, 2.932, 22.434], [7.637, 0.265, 23.532], [2.384, 4.364, 23.96], [7.634, 6.779, 21.953], [7.857, 2.561, 18.145], [4.135, 1.528, 21.95], [7.636, 5.516, 23.533], [0.638, 1.527, 21.948], [9.386, 2.932, 22.434], [0.592, 2.465, 18.215], [5.887, 4.36, 23.963], [5.93, 2.071, 20.188], [4.136, 5.516, 23.535], [7.637, 1.528, 21.949], [5.995, 8.709, 18.192], [0.637, 5.515, 23.532], [9.386, 6.802, 23.907], [0.652, 1.141, 19.877], [4.136, 4.05, 22.146], [3.376, 7.773, 17.627], [9.386, 8.182, 22.438], [2.207, 7.973, 20.09], [4.139, 9.302, 22.143], [9.386, 1.552, 23.902], [9.456, 7.869, 20.273], [2.387, 8.182, 22.437], [4.074, 1.304, 19.884], [0.637, 0.266, 23.53], [7.333, 10.3, 18.567], [4.417, 6.285, 19.833], [9.433, 2.648, 20.27], [5.885, 9.61, 23.968], [4.58, 10.21, 18.642], [9.387, 4.362, 23.961], [2.348, 2.627, 20.3], [9.413, 3.771, 18.5], [9.092, 5.227, 16.95], [0.756, 6.65, 19.888], [5.887, 1.55, 23.901], [7.637, 4.05, 22.144], [5.883, 6.801, 23.909], [5.907, 1.968, 17.08], [5.449, 8.303, 16.27], [6.969, 6.208, 15.85], [2.42, 5.344, 20.056], [3.914, 2.366, 18.246], [1.033, 3.037, 11.433], [10.089, 8.008, 13.475], [0.251, 9.808, 11.962], [4.202, 6.054, 15.738], [0.729, 5.062, 18.236], [0.26, 5.11, 13.225], [1.75, 4.499, 14.588], [3.214, 10.325, 14.061], [9.252, 6.379, 12.368], [0.543, 1.01, 16.066], [9.052, 5.28, 19.712], [0.541, 8.421, 15.214], [2.929, 8.24, 14.988], [9.514, 1.282, 12.444]]}, "structure_after_r2SCAN": {"cell_angstrom": [10.5, 10.5, 29.0], "elements": "Si Si O O O Si O Si Si O O Si O O Si O O O O O O Si O O Si Si Si Si O O O Si O O O O Si O Si O O O O O Si O O O Si O O Si O Si O O Si O O O Si O Si O O O O O Si O Si O Hf O Hf O O O O O O O O O Hf Hf Hf Hf O O O O O O O Hf Hf Hf O O O O O Hf Hf O O O O Hf O Hf O O O Hf O Hf Hf O Hf O O Hf O O O O Hf Hf Hf O Hf O O O O O Hf O Hf O O O Gd O Sr O O O O Sr O O O Gd Gd Gd Gd O Gd O O", "tags": "1101001110111000010010110100001001100010000000110111110001011111001110111111111111212121212221121122212222212222121221221212122121211121211112221111111111111111111", "positions_angstrom": [[10.568, 6.294, 17.128], [5.685, 7.494, 9.349], [6.332, 1.3, 5.032], [3.082, 3.287, 13.536], [5.314, 8.679, 8.239], [4.929, 1.329, 5.886], [4.588, 1.884, 11.822], [8.055, 3.904, 10.407], [4.319, 4.975, 16.697], [9.841, 3.925, 6.759], [5.562, 4.024, 13.247], [6.166, 0.575, 14.328], [7.629, 2.37, 10.802], [1.359, 10.039, 5.278], [8.41, 9.022, 7.226], [3.289, 8.158, 5.459], [5.456, 6.79, 6.255], [9.439, 4.42, 11.038], [3.045, 9.826, 7.472], [9.927, 9.384, 6.797], [4.404, 6.595, 9.85], [8.284, 3.799, 7.221], [2.877, 2.244, 9.83], [4.896, 1.738, 14.434], [10.483, 0.13, 5.924], [3.969, 7.934, 16.133], [7.74, 1.018, 5.806], [6.879, 6.454, 6.95], [4.402, 2.863, 5.966], [0.426, 1.409, 6.794], [2.873, 4.233, 16.529], [3.821, 6.833, 6.238], [3.861, 0.31, 5.195], [5.71, 4.259, 16.36], [0.891, 6.44, 15.798], [8.003, 7.577, 6.621], [0.567, 2.962, 7.185], [3.082, 6.84, 7.716], [1.657, 3.347, 9.97], [7.867, 2.301, 6.793], [8.279, 9.181, 8.818], [9.19, 0.723, 5.053], [6.716, 6.516, 8.569], [3.444, 5.372, 5.611], [4.472, 10.071, 8.245], [1.948, 3.514, 6.611], [7.088, 1.183, 13.168], [4.296, 0.066, 9.778], [2.856, 9.693, 5.841], [7.2, 6.173, 13.517], [6.967, 4.87, 11.197], [3.358, 5.731, 8.914], [6.536, 8.164, 10.559], [6.956, 4.713, 12.85], [8.104, 3.951, 8.812], [0.556, 2.949, 8.803], [3.469, 4.04, 6.561], [2.585, 0.247, 16.661], [7.447, 10.14, 6.588], [6.782, 0.722, 15.807], [4.53, 2.801, 13.176], [2.619, 0.202, 11.782], [8.022, 1.231, 11.87], [0.154, 7.728, 17.948], [3.98, 4.497, 8.066], [5.157, 0.792, 7.419], [2.194, 4.94, 9.754], [9.257, 8.049, 10.897], [3.544, 1.109, 10.792], [7.414, 4.981, 6.525], [8.001, 8.876, 10.362], [8.012, 10.281, 11.16], [7.559, 6.84, 19.857], [1.087, 10.57, 14.316], [7.877, 1.674, 19.862], [0.445, 3.078, 14.714], [7.966, 8.127, 18.175], [8.252, 3.861, 13.324], [5.931, 6.968, 18.374], [5.374, 9.77, 13.908], [9.479, 0.451, 20.057], [9.731, 10.068, 16.57], [2.485, 9.93, 23.963], [5.929, 8.376, 20.297], [2.483, 3.246, 22.438], [2.49, 4.11, 18.652], [5.982, 8.495, 22.444], [9.379, 9.552, 18.471], [4.233, 7.091, 21.958], [2.529, 0.46, 20.103], [9.484, 9.926, 23.968], [7.733, 9.613, 22.151], [2.482, 1.87, 23.91], [4.153, 5.266, 18.296], [0.774, 10.417, 18.535], [4.235, 0.58, 23.535], [2.683, 9.795, 18.374], [10.171, 3.386, 12.766], [2.484, 7.12, 23.913], [0.733, 9.613, 22.148], [0.736, 7.092, 21.957], [6.054, 5.609, 20.468], [0.733, 4.363, 22.145], [5.983, 3.247, 22.438], [7.734, 0.579, 23.536], [2.481, 4.678, 23.964], [7.732, 7.093, 21.957], [7.967, 2.861, 18.166], [4.232, 1.842, 21.954], [7.734, 5.83, 23.537], [0.736, 1.841, 21.952], [9.484, 3.246, 22.438], [0.687, 2.775, 18.26], [5.985, 4.674, 23.967], [6.018, 2.379, 20.193], [4.233, 5.83, 23.539], [7.735, 1.842, 21.953], [6.1, 9.037, 18.242], [0.734, 5.829, 23.536], [9.484, 7.117, 23.911], [0.752, 1.439, 19.897], [4.234, 4.364, 22.15], [3.312, 8.007, 17.653], [9.484, 8.496, 22.442], [2.299, 8.285, 20.142], [4.237, 9.616, 22.146], [9.484, 1.866, 23.906], [9.571, 8.19, 20.302], [2.485, 8.496, 22.441], [4.162, 1.61, 19.898], [0.734, 0.58, 23.534], [7.416, 10.623, 18.626], [4.505, 6.578, 19.845], [9.521, 2.974, 20.302], [5.983, 9.924, 23.972], [4.662, 10.486, 18.702], [9.484, 4.676, 23.965], [2.453, 2.949, 20.324], [9.505, 4.07, 18.543], [9.153, 5.498, 16.997], [0.853, 6.972, 19.897], [5.985, 1.864, 23.905], [7.734, 4.364, 22.148], [5.981, 7.115, 23.913], [5.997, 2.216, 17.092], [5.432, 8.624, 16.378], [7.011, 6.522, 15.885], [2.51, 5.666, 20.058], [3.975, 2.642, 18.257], [1.128, 3.076, 11.443], [10.028, 8.158, 13.6], [0.232, 9.923, 11.973], [4.298, 6.341, 15.793], [0.805, 5.356, 18.285], [0.378, 5.28, 13.101], [1.873, 4.767, 14.51], [3.287, 10.484, 13.936], [9.223, 6.512, 12.422], [0.672, 1.316, 16.066], [9.127, 5.59, 19.74], [0.571, 8.687, 15.298], [2.966, 8.467, 14.998], [9.534, 1.456, 12.381]]}, "run_times": ["melt and quench of 2 cells with the learned potential PET-MAD, 64 runs (163 atoms): 2,127 to 6,183 s each on 4 vCPUs (AMD EPYC, Intel Xeon).", "r²SCAN relaxation in VASP, 128 runs (163 atoms): 764 to 6,133 s each on 16 vCPUs (AMD EPYC, Intel Xeon).", "HSE06 single point in VASP, 4 runs (163 atoms): 1,410 to 1,821 s each on 16 vCPUs (AMD EPYC, Intel Xeon)."]}